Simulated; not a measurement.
{"material": "amorphous Ge₁₀Sb₈Te₈₂", "family": "infrared chalcogenide glasses", "design": {"base": "Te", "second": "Ge", "second_percent": 10, "third": "Sb", "third_percent": 8, "fourth": null, "fourth_percent": 0}, "nominal_atomic_percent": {"Ge": 10.0, "Sb": 8.0, "Te": 82.0}, "method": "One cell of this glass, which learned potentials quenched from the melt and DFT then relaxed. One cell's values scatter about the glass's. The melts were cooled under a load, which was chosen to bring six trial glasses near their measured densities. So fast a quench leaves more disorder than a real glass has, and the composition may really crystallise or unmix. VASP then calculated the cells in r²SCAN+rVV10 at one k-point, without spin. A learned potential proposes how the ions follow a strain or a field, and directions in which it slides are pinned. That can leave one cell's modulus a fifth too high. The moduli are Voigt's averages, an upper bound. Neighbours are counted within 0.4 Å of the sum of their covalent radii but not across four-membered rings, and their means are over the atoms. The mean bond length averages each kind of bond's median. The formation energy is from the elements' crystals and molecules, with no correction. The electrons' responses are plain r²SCAN's. The spectrum is of independent electrons on a finer mesh, with the empty bands raised by HSE06's shift. Tauc's line is fitted where α is 100,000 to 400,000 per cm. The index is at 1550 nm, from that spectrum alone. The index leaves out the defects' absorption, below the Tauc gap or under 0.25 eV in r²SCAN. A nearly gapless cell's index can be a fifth from the others'.", "check_against_measurements": {"summary": "Against measurements on chalcogenide films and glasses, this method's mean error, and its root-mean-square error in a change, were: density 3% low and 4% (32 cases, and 1 with no value); Young's modulus 14% low and 20% (32 cases); index 7% high and 11% (18 cases); dielectric constant κ 4% high and 24% (8 cases, and 2 with no value); Tauc gap 22% low and 29% (27 cases). Over amorphous materials of all sorts, they were 1% high and 2% for 50 bond lengths, and 1% high and 13% for 53 coordination numbers. Between like materials the Tauc gap did no better than predicting no change. There were too few cases to judge dielectric constant κ. No formation energy or thermal conductivity was compared.", "properties": {"density": {"bar": "met", "least_change_taken_as_resolved": "10%"}, "Young's modulus": {"bar": "missed, with an error in a change of 20%, against a bar of 13% and 44% for predicting no change", "least_change_taken_as_resolved": "22%"}, "refractive index": {"bar": "missed, with an error in a change of 11%, against a bar of 3.5% and 22% for predicting no change", "least_change_taken_as_resolved": "13%"}, "mean bond length": {"bar": "missed, with an error in a change of 2.7% among films, against a bar of 2% and 22% for predicting no change", "least_change_taken_as_resolved": "4%"}, "mean coordination number": {"bar": "missed, with an error in a change of 13% (15% among films), against a bar of 10% and 69% for predicting no change", "least_change_taken_as_resolved": "17%"}}, "failed": {"Tauc gap, between like materials": "an error in a change of 29%, against a bar of 9% and 24% for predicting no change"}}, "atoms_in_the_cell": {"Ge": 10, "Sb": 8, "Te": 82}, "density_g_per_cm3": 5.66, "youngs_modulus_gpa": 18.002, "mean_coordination": 2.46, "mean_bond_length_angstrom": 2.805, "formation_energy_ev_per_atom": 0.092, "bulk_modulus_gpa": 17.346, "shear_modulus_gpa": 6.783, "failures": [], "structure_from_the_learned_potential": {"cubic_cell_side_angstrom": 15.052, "positions_angstrom": {"Ge": [[11.457, 9.937, 10.995], [12.447, 3.537, 0.511], [4.671, 6.43, 7.737], [0.655, 5.883, 14.581], [8.985, 5.6, 1.652], [5.522, 12.137, 2.651], [14.539, 9.786, 5.342], [12.571, 14.487, 0.203], [9.193, 13.65, 0.449], [9.057, 10.389, 1.836]], "Sb": [[5.519, 14.521, 8.957], [9.412, 0.526, 7.94], [14.083, 7.372, 8.74], [1.26, 4.61, 8.502], [7.89, 8.593, 9.32], [7.61, 7.092, 13.179], [2.234, 14.288, 3.449], [2.034, 10.675, 2.023]], "Te": [[14.649, 0.03, 11.385], [10.355, 3.962, 8.473], [9.779, 13.51, 3.003], [5.872, 8.702, 7.334], [8.67, 1.075, 14.6], [14.777, 10.015, 7.957], [10.728, 5.638, 3.653], [2.672, 2.29, 14.267], [6.336, 0.183, 2.389], [0.315, 8.201, 11.443], [5.797, 14.975, 5.608], [12.963, 6.382, 6.096], [11.172, 12.607, 14.191], [3.795, 11.485, 8.757], [9.786, 11.498, 9.737], [0.555, 4.174, 5.032], [4.806, 7.229, 13.279], [3.326, 13.231, 1.081], [4.124, 1.414, 3.601], [6.316, 13.651, 11.507], [1.807, 13.165, 9.939], [7.409, 3.632, 2.402], [1.913, 4.263, 2.524], [8.038, 1.895, 11.476], [4.986, 5.287, 10.07], [13.85, 11.093, 11.011], [10.432, 5.121, 14.596], [12.775, 3.707, 7.05], [14.253, 2.023, 9.428], [0.003, 13.807, 0.217], [12.587, 13.537, 10.294], [6.99, 2.012, 8.828], [13.713, 4.285, 11.111], [11.529, 2.699, 2.896], [11.272, 13.566, 6.313], [0.53, 13.291, 6.65], [14.699, 12.188, 4.219], [12.96, 10.234, 2.004], [4.623, 9.653, 1.653], [1.368, 9.585, 14.563], [2.867, 1.946, 11.53], [3.445, 9.303, 10.407], [3.339, 6.692, 2.239], [1.2, 8.294, 3.926], [13.563, 0.119, 6.643], [6.256, 4.301, 13.264], [9.147, 14.405, 11.03], [2.947, 9.75, 5.584], [2.201, 7.173, 7.672], [7.597, 13.334, 7.426], [9.852, 7.88, 7.304], [1.609, 1.807, 5.991], [7.689, 10.723, 4.176], [5.887, 0.388, 14.706], [10.922, 10.709, 7.1], [13.897, 10.756, 14.432], [12.226, 14.929, 2.798], [4.173, 12.451, 5.23], [7.646, 9.914, 12.515], [11.037, 3.549, 11.223], [11.726, 1.468, 13.906], [7.711, 7.838, 1.083], [8.954, 4.346, 5.565], [7.827, 5.877, 10.139], [2.108, 4.806, 11.204], [0.01, 3.217, 14.304], [5.304, 4.167, 0.775], [7.285, 11.907, 0.278], [4.579, 10.065, 12.854], [8.576, 8.089, 4.659], [0.32, 0.976, 1.993], [12.061, 9.201, 4.783], [14.261, 6.053, 1.861], [3.426, 2.834, 7.94], [12.032, 7.645, 1.184], [5.539, 6.972, 4.06], [10.404, 9.245, 13.259], [3.335, 13.92, 12.142], [9.111, 1.601, 5.211], [13.609, 6.782, 13.042], [5.077, 4.821, 5.7], [11.474, 7.525, 9.957]]}}, "structure_relaxed_by_dft": {"cubic_cell_side_angstrom": 15.282, "positions_angstrom": {"Ge": [[11.744, 10.138, 11.173], [12.801, 3.593, 0.843], [4.743, 6.621, 7.81], [0.579, 6.14, 14.838], [9.324, 5.64, 1.728], [5.688, 12.02, 2.718], [14.542, 9.838, 5.299], [12.887, 14.811, 0.174], [9.491, 13.719, 0.297], [9.29, 10.19, 1.561]], "Sb": [[5.423, 14.413, 9.557], [9.091, 0.689, 8.041], [14.278, 7.36, 8.991], [1.217, 4.59, 8.542], [7.974, 8.894, 9.427], [7.868, 7.115, 13.381], [2.365, 14.581, 3.405], [2.153, 10.898, 1.933]], "Te": [[14.735, 0.166, 11.544], [10.261, 4.249, 8.684], [10.008, 13.641, 2.858], [5.834, 8.994, 7.563], [8.931, 0.992, 14.961], [14.882, 9.928, 7.941], [11.022, 5.619, 3.813], [2.902, 2.677, 14.239], [6.549, 15.271, 2.688], [0.219, 8.357, 11.705], [5.839, 15.132, 5.938], [13.156, 6.246, 6.418], [11.58, 12.928, 14.231], [3.522, 11.671, 9.051], [10.083, 11.641, 9.829], [0.529, 4.088, 4.983], [5.056, 7.422, 13.47], [3.514, 13.396, 1.092], [4.337, 1.415, 3.599], [6.828, 13.224, 11.687], [1.592, 13.484, 10.261], [7.747, 3.595, 2.329], [1.964, 4.327, 2.59], [8.034, 1.599, 11.994], [5.115, 5.588, 10.172], [14.126, 11.298, 11.123], [10.958, 5.318, 15.005], [12.7, 3.649, 7.245], [14.29, 2.173, 9.507], [0.11, 14.087, 0.213], [12.934, 13.746, 10.24], [6.716, 1.782, 9.45], [13.666, 4.296, 11.331], [11.473, 2.74, 3.101], [11.312, 14.003, 6.392], [0.318, 13.398, 6.873], [14.985, 12.31, 4.372], [13.197, 10.646, 1.952], [4.699, 9.677, 1.676], [1.417, 9.826, 14.725], [2.9, 2.246, 11.497], [3.272, 9.451, 10.649], [3.333, 6.729, 2.264], [1.122, 8.464, 3.974], [13.744, 0.135, 6.585], [6.758, 4.282, 13.515], [9.27, 14.419, 11.201], [2.774, 9.911, 5.859], [2.232, 7.22, 7.686], [7.657, 13.559, 7.542], [10.085, 8.227, 7.449], [1.516, 1.732, 6.004], [8.04, 10.712, 3.939], [6.198, 0.226, 15.239], [11.127, 11.06, 7.029], [14.2, 11.085, 14.615], [12.364, 15.137, 2.774], [4.161, 12.271, 5.059], [8.101, 10.002, 12.716], [11.035, 3.434, 11.32], [12.045, 1.66, 14.278], [7.82, 7.741, 1.056], [9.048, 4.823, 5.663], [7.877, 6.059, 10.127], [2.042, 5.041, 11.185], [0.231, 3.386, 14.542], [5.6, 4.12, 0.696], [7.525, 11.965, 0.183], [4.826, 10.131, 12.901], [8.527, 8.05, 4.89], [0.532, 1.089, 1.842], [12.036, 9.436, 4.688], [14.489, 6.38, 1.952], [3.29, 2.71, 7.978], [12.349, 8.022, 1.19], [5.604, 7.139, 4.105], [10.752, 9.457, 13.527], [3.541, 14.54, 11.946], [8.003, 1.907, 5.631], [13.705, 6.926, 13.294], [5.424, 5.026, 5.836], [11.624, 7.732, 10.086]]}}, "run_times": ["melt and quench on a learned NEP in LAMMPS, and an anneal on PET-MAD-S 1.6, 6 runs (100 atoms): 1,245 to 1,275 s each on 4 vCPUs (AMD EPYC).", "r²SCAN+rVV10 relaxation in VASP, 6 runs (100 atoms): 1,326 to 2,856 s each on 16 vCPUs (AMD EPYC, Intel Xeon).", "r²SCAN response to a field in VASP, with no result, 2 runs: 110 to 136 s each on 16 vCPUs (AMD EPYC).", "r²SCAN+rVV10 elastic constants in VASP, 6 runs (100 atoms): 870 to 1,764 s each on 16 vCPUs (AMD EPYC, Intel Xeon).", "HSE06 levels in VASP, 4 runs (100 atoms): 185 to 264 s each on 16 vCPUs (AMD EPYC, Intel Xeon).", "r²SCAN optical spectrum in VASP, 4 runs (100 atoms): 463 to 821 s each on 16 vCPUs (AMD EPYC, Intel Xeon).", "r²SCAN response to a field in VASP, 2 runs (100 atoms): 4,736 to 5,676 s each on 16 vCPUs (AMD EPYC, Intel Xeon).", "r²SCAN+rVV10 force constants in VASP (100 atoms): 657 s on 16 vCPUs (AMD EPYC)."]}